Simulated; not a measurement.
{"formula": "Ba2Ga5Sn3", "space_group": "C2/c", "property": "Bader charges", "method": {"name": "r²SCAN, with Bader's analysis of the density", "program": "our DFT code", "known_error": "In our tests on over 100 crystals, our DFT code's and VASP's mean charges of an element differed by 0.01 e in the median, and by about 0.3 e at most, in perchlorates, where our DFT code's match a calculation with all the electrons."}, "notes": ["Sites are numbered by element in the order of the structure's list, and are given only where an element's atoms differ by 0.05 e or more.", "A Bader charge is not an oxidation state: in a salt it's usually smaller, and in an alloy it also counts how the atoms share the space.", "Our own script averages the atoms' charges, and gives any maximum of the density on a bond between two like atoms of a non-metal or metalloid to those atoms.", "Electrons between the atoms, as in an electride, count as an atom's unless the density has a maximum there.", "The values leave out spin–orbit coupling.", "The remaining notes are on the crystal's structure and ground state.", "r²SCAN puts grey tin, the reference for Sn, about 0.1 eV per atom too far below white tin, the metal (against the real difference in Mehl et al., arXiv:2010.07168). So a metal's formation energy can be about 0.1 eV too high for each Sn atom, as our fit to measured intermetallics also finds, with a wide scatter. That changes its energy above the hull only where elemental Sn is a competing phase."], "values": {"mean_charges_e": {"Ba": 1.28, "Ga": -0.26, "Sn": -0.42}, "charges_of_unlike_sites_e": {"Sn1": -0.36, "Sn2": -0.46}, "mean_basin_volumes_Å3": {"Ba": 27.9, "Ga": 22.7, "Sn": 30.6}}, "structure": {"cell": {"a": 15.46, "b": 10.582, "c": 7.027, "beta": 114.66}, "sites": [["Ba", "8f", 0.1268, 0.2431, 0.126], ["Ga", "4e", 0, 0.0048, 0.25], ["Ga", "8f", 0.1342, 0.3815, 0.6368], ["Ga", "8f", 0.2417, 0.4959, 0.9938], ["Sn", "4e", 0, 0.496, 0.25], ["Sn", "8f", 0.1273, 0.1231, 0.6261]], "relaxed_in": "r²SCAN", "starting_structure": "a calculated one from the Alexandria database"}, "ground_state": {"method": "r²SCAN", "program": "our DFT code", "energy_above_hull_meV_per_atom": 25, "magnetic_order": "none"}, "run_times": {"this_property": ["Our DFT code, r²SCAN single point with Bader charges (20 atoms, 192 k-points): 27 s on 16 vCPUs (AMD EPYC)."]}}